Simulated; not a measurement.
{"material": "amorphous SiO₂/largely crystalline HfO₂ with an oxide layer of 75% Ta and 25% Ce", "family": "dipole layers between amorphous silica and largely crystalline hafnia", "design": {"dopant": "Ce", "codopant": "Ta", "share": 75}, "added_cations_1e14_per_cm2": {"Ce": 1.81, "Ta": 5.44}, "method": "Learned potentials made this structure. NEP89 quenched the two films, and PET-MAD relaxed them, and then, with every mass set to 25 u, melted the middle of the stack at 5000 K, held it at 3200 K for 4.5 ps, cooled it to 1400 K in 9 ps and then to 100 K, and relaxed it. r²SCAN at 500 eV (PAW, Γ point, dipole correction) then relaxed it for up to 12 steps, towards 0.12 eV/Å. Atoms tagged 0 stayed where the potentials put them, and those tagged 2 moved as one body. The undoped stacks' and crystalline oxides' values were calculated beforehand in the DFT code, with the same PAW files. A threshold shift is the vacuum step of a blank, which is the same stack with a layer of HfO₂, less this stack's.", "check_against_measurements": "This method missed its check: for six elements, differences between mean shifts were 0.32 V off, where 0.25 was allowed and predicting no change gives 0.44. That supports a large change's direction, and not its size. The other quantities are unchecked. No measured shift was compared for Ce.", "limits": "There is no silicon channel, gate metal or fixed charge, and the layer was put at the interface by hand. The potentials have no explicit long-range electrostatics. PET-MAD's energies favour large dipoles more than r²SCAN's do, so it probably exaggerates differences between layers. The slab's free faces can set its gap. The melt's height is fixed by an assumed volume for each oxide, which the added thickness mostly repeats.", "note": "This is one small glass. Its step scatters from glass to glass by 0.6 to 1.2 V, depending on the layer, so only the mean of many is a prediction. A state's shares are as the DFT code divides it among the atoms, and another division would give other shares.", "zero_of_the_shifts": "The blank only adds HfO₂ to HfO₂, which should shift nothing, yet its vacuum step lies 0.26 ± 0.05 V from that of the stack with no layer, for an unknown cause. So the zero of these shifts is unsure by about that much, and those from the blank were mostly more negative than the measured ones.", "threshold_shift_of_all_cells_V": {"mean": -0.377, "standard_error": 0.063, "cells": 125, "mean_from_the_stack_with_no_layer": -0.113}, "r2SCAN": {"vacuum_step_hafnia_less_silica_eV": -1.454, "slab_gap_eV": 1.851, "highest_filled_state_shares": {"Si": 0.0, "O": 0.93, "Hf": 0.03, "Ce": 0.03, "Ta": 0.0}, "lowest_empty_state_shares": {"Si": 0.0, "O": 0.04, "Hf": 0.0, "Ce": 0.96, "Ta": 0.0}, "threshold_shift_V": -0.172, "largest_force_left_eV_per_angstrom": 0.112, "dopants": {"Ce": {"effective_coordination_number": 4.82, "oxygen_bond_angstrom": 2.23, "share_of_its_oxygens_on_Si": 0.33, "share_of_its_oxygens_on_Hf": 0.42}, "Ta": {"effective_coordination_number": 4.68, "oxygen_bond_angstrom": 1.911, "share_of_its_oxygens_on_Si": 0.37, "share_of_its_oxygens_on_Hf": 0.41}}, "Si_O_Si_bridges": 42, "oxygens_on_one_Si": 12, "O_O_bonds": 0}, "structure_from_the_learned_potentials": {"cell_angstrom": [10.5, 10.5, 30.0], "elements": "Si Si O O Si O O Si O Si Si Si O O O O Si Si O O O O Si O O O O O Si O Si O O O O O Si O Si O Si O O O O O O O O O Si O Si Si Si Si O Si O O O O O Si Si O O O O O O Si O O O O O O Hf O O O O O Hf O O Hf O Hf O O Hf O O O Hf Hf O Hf Hf O O Hf O O O O Hf Hf O Hf Hf Hf O O O O Hf O O O O O O O Hf O Hf Hf O O Hf O O O O Hf Hf Hf O Hf O O Ce O O Ta O O O O O O Ce O O O Ta O O Ta Ta O Ta O O O O Ta O", "tags": "100111101110010111010010101001011010100111000111111010001110000100111010112212212112222221111121121222211212222121211112221111112122212121211122111111111111111111111111111", "positions_angstrom": [[6.372, 6.669, 11.85], [10.06, 7.42, 6.471], [2.42, 7.739, 7.609], [3.533, 8.028, 9.975], [8.751, 7.766, 13.5], [2.819, 1.365, 13.232], [7.686, 6.789, 12.746], [6.4, 3.985, 7.017], [5.111, 9.922, 9.89], [3.328, 0.824, 11.818], [8.406, 1.238, 11.705], [7.18, 6.887, 6.164], [9.618, 8.591, 7.522], [4.535, 1.719, 11.228], [2.889, 2.609, 8.533], [0.556, 9.579, 10.282], [9.86, 3.697, 13.945], [7.422, 4.504, 9.84], [6.654, 5.325, 6.074], [9.165, 2.014, 10.517], [2.307, 5.9, 5.813], [6.117, 7.909, 5.434], [5.174, 3.175, 11.112], [0.992, 3.598, 7.007], [4.22, 4.14, 10.196], [8.722, 7.001, 5.605], [9.846, 8.136, 12.319], [6.251, 1.048, 8.581], [8.091, 9.01, 7.887], [5.104, 6.199, 12.754], [3.432, 8.661, 8.459], [3.828, 9.773, 12.056], [5.871, 8.129, 11.421], [0.709, 1.144, 8.455], [0.666, 3.446, 9.685], [4.889, 4.062, 7.587], [9.974, 3.398, 10.772], [2.571, 5.163, 8.288], [4.986, 8.916, 6.059], [5.394, 0.633, 17.396], [1.54, 0.131, 9.448], [10.334, 3.401, 12.385], [0.806, 8.001, 5.567], [0.138, 6.085, 7.231], [6.625, 2.439, 6.436], [2.484, 0.816, 17.41], [7.051, 0.571, 11.184], [8.932, 4.591, 10.417], [9.487, 0.169, 12.259], [6.628, 3.199, 10.398], [4.545, 8.866, 10.943], [2.778, 10.134, 8.452], [0.08, 9.506, 11.872], [1.266, 2.675, 8.342], [3.678, 4.028, 8.653], [6.469, 0.862, 6.956], [3.333, 4.834, 14.076], [4.648, 5.757, 14.235], [6.647, 5.788, 10.502], [7.447, 4.266, 8.216], [7.717, 10.283, 6.9], [4.834, 8.659, 7.665], [3.55, 8.438, 5.372], [6.574, 0.018, 9.768], [1.484, 5.181, 7.062], [7.299, 7.582, 7.65], [2.172, 0.944, 10.694], [7.773, 9.484, 9.38], [7.945, 9.093, 14.034], [5.354, 0.035, 6.031], [5.298, 2.824, 18.756], [2.321, 7.546, 5.994], [7.583, 7.596, 17.074], [7.891, 0.887, 20.876], [3.723, 4.344, 24.577], [6.168, 7.838, 24.624], [8.266, 1.021, 17.118], [6.488, 6.086, 22.812], [7.605, 0.838, 23.092], [2.539, 6.074, 19.145], [3.767, 6.083, 22.616], [5.409, 5.937, 18.91], [2.649, 7.79, 21.006], [9.022, 9.586, 22.615], [7.605, 4.337, 23.098], [8.976, 7.838, 24.573], [3.722, 0.839, 24.567], [2.356, 7.835, 23.094], [6.163, 0.834, 24.617], [1.299, 4.51, 18.777], [7.548, 9.571, 19.066], [7.946, 5.971, 18.991], [9.17, 9.566, 20.459], [5.155, 7.953, 20.431], [8.97, 0.84, 24.569], [2.07, 7.812, 17.21], [1.384, 7.88, 19.288], [10.27, 6.086, 24.201], [10.419, 7.859, 20.783], [2.356, 4.337, 23.098], [5.021, 9.584, 24.196], [6.487, 2.588, 22.81], [1.242, 9.587, 22.814], [6.625, 4.369, 19.337], [10.435, 0.82, 20.777], [6.167, 4.333, 24.628], [5.225, 4.318, 20.831], [9.015, 2.591, 22.616], [5.019, 6.084, 24.204], [2.353, 0.838, 23.097], [3.766, 2.594, 22.618], [9.316, 6.13, 20.495], [7.608, 7.836, 23.098], [3.966, 2.7, 20.544], [1.237, 6.085, 22.807], [6.614, 2.007, 15.148], [8.426, 4.462, 13.979], [7.888, 7.772, 20.852], [9.355, 2.518, 20.543], [8.974, 4.344, 24.574], [3.769, 9.584, 22.612], [1.236, 2.586, 22.807], [2.643, 0.94, 20.932], [4.223, 7.009, 15.198], [2.68, 4.302, 20.969], [7.733, 4.128, 16.98], [1.364, 0.717, 19.204], [1.521, 2.064, 15.201], [10.269, 9.585, 24.203], [4.016, 6.074, 20.494], [0.918, 7.834, 24.624], [0.912, 0.838, 24.626], [5.018, 2.586, 24.203], [5.157, 0.713, 20.201], [0.917, 4.334, 24.624], [10.426, 4.307, 20.358], [3.726, 7.837, 24.566], [4.02, 9.581, 20.583], [10.267, 2.587, 24.201], [6.616, 7.674, 18.89], [2.711, 2.75, 18.922], [6.773, 0.903, 18.875], [6.492, 9.585, 22.804], [9.016, 6.088, 22.616], [8.379, 0.423, 14.941], [7.907, 4.338, 20.98], [7.982, 2.062, 13.022], [9.068, 2.828, 17.178], [0.036, 6.373, 18.716], [5.54, 3.557, 12.651], [2.266, 4.573, 16.91], [9.488, 2.573, 15.203], [2.653, 9.54, 19.182], [7.961, 2.668, 19.009], [8.961, 6.195, 16.718], [10.487, 10.413, 15.136], [5.852, 4.918, 14.924], [1.294, 9.789, 12.905], [2.279, 3.811, 15.271], [0.106, 9.588, 18.926], [3.087, 9.741, 15.319], [6.774, 3.452, 14.084], [4.003, 1.876, 17.434], [10.469, 2.221, 18.62], [3.63, 8.29, 16.446], [10.281, 4.325, 17.307], [9.401, 7.033, 14.784], [0.602, 4.503, 14.57], [4.966, 8.418, 17.702], [1.723, 0.288, 14.502], [3.949, 2.784, 15.856]]}, "structure_after_r2SCAN": {"cell_angstrom": [10.5, 10.5, 30.0], "elements": "Si Si O O Si O O Si O Si Si Si O O O O Si Si O O O O Si O O O O O Si O Si O O O O O Si O Si O Si O O O O O O O O O Si O Si Si Si Si O Si O O O O O Si Si O O O O O O Si O O O O O O Hf O O O O O Hf O O Hf O Hf O O Hf O O O Hf Hf O Hf Hf O O Hf O O O O Hf Hf O Hf Hf Hf O O O O Hf O O O O O O O Hf O Hf Hf O O Hf O O O O Hf Hf Hf O Hf O O Ce O O Ta O O O O O O Ce O O O Ta O O Ta Ta O Ta O O O O Ta O", "tags": "100111101110010111010010101001011010100111000111111010001110000100111010112212212112222221111121121222211212222121211112221111112122212121211122111111111111111111111111111", "positions_angstrom": [[6.429, 6.658, 11.758], [10.06, 7.42, 6.471], [2.42, 7.739, 7.609], [3.541, 8.013, 9.966], [8.838, 7.709, 13.355], [2.869, 1.386, 13.187], [7.781, 6.738, 12.597], [6.4, 3.985, 7.017], [5.137, 9.874, 9.862], [3.341, 0.825, 11.768], [8.417, 1.224, 11.657], [7.18, 6.887, 6.164], [9.618, 8.591, 7.522], [4.539, 1.69, 11.119], [2.889, 2.609, 8.533], [0.586, 9.564, 10.231], [9.864, 3.699, 13.869], [7.429, 4.516, 9.82], [6.654, 5.325, 6.074], [9.155, 2.014, 10.467], [2.307, 5.9, 5.813], [6.117, 7.909, 5.434], [5.174, 3.153, 11.095], [0.992, 3.598, 7.007], [4.224, 4.141, 10.196], [8.722, 7.001, 5.605], [9.923, 8.116, 12.194], [6.251, 1.048, 8.581], [8.091, 9.01, 7.887], [5.223, 6.05, 12.639], [3.432, 8.661, 8.459], [3.832, 9.778, 12.015], [5.866, 8.128, 11.47], [0.709, 1.144, 8.455], [0.67, 3.457, 9.668], [4.889, 4.062, 7.587], [9.971, 3.394, 10.735], [2.571, 5.163, 8.288], [4.986, 8.916, 6.059], [5.437, 0.552, 17.228], [1.548, 0.138, 9.43], [10.359, 3.376, 12.333], [0.806, 8.001, 5.567], [0.138, 6.085, 7.231], [6.625, 2.439, 6.436], [2.517, 0.81, 17.105], [7.044, 0.566, 11.174], [8.932, 4.591, 10.41], [9.504, 0.152, 12.195], [6.64, 3.228, 10.412], [4.554, 8.848, 10.931], [2.778, 10.134, 8.452], [0.126, 9.513, 11.814], [1.266, 2.675, 8.342], [3.678, 4.028, 8.653], [6.469, 0.862, 6.956], [3.333, 4.833, 13.896], [4.686, 5.69, 14.108], [6.665, 5.843, 10.372], [7.447, 4.266, 8.216], [7.717, 10.283, 6.9], [4.834, 8.659, 7.665], [3.55, 8.438, 5.372], [6.579, 0.009, 9.757], [1.484, 5.181, 7.062], [7.299, 7.582, 7.65], [2.151, 0.96, 10.681], [7.79, 9.486, 9.382], [8.012, 9.011, 13.904], [5.354, 0.035, 6.031], [5.408, 2.801, 18.489], [2.321, 7.546, 5.994], [7.801, 7.575, 16.858], [8.043, 0.841, 20.642], [3.89, 4.306, 24.335], [6.336, 7.8, 24.383], [8.355, 0.957, 16.955], [6.655, 6.048, 22.571], [7.772, 0.8, 22.851], [2.732, 6.068, 18.924], [3.935, 6.045, 22.375], [5.571, 5.91, 18.685], [2.813, 7.785, 20.763], [9.189, 9.548, 22.374], [7.773, 4.299, 22.857], [9.143, 7.801, 24.332], [3.889, 0.801, 24.326], [2.524, 7.797, 22.853], [6.331, 0.796, 24.376], [1.51, 4.486, 18.653], [7.663, 9.535, 18.857], [8.106, 5.934, 18.754], [9.319, 9.515, 20.232], [5.314, 7.938, 20.19], [9.137, 0.802, 24.327], [2.175, 7.762, 16.989], [1.538, 7.853, 19.06], [10.437, 6.048, 23.96], [10.573, 7.815, 20.554], [2.524, 4.3, 22.857], [5.189, 9.546, 23.954], [6.654, 2.55, 22.569], [1.409, 9.549, 22.573], [6.772, 4.332, 19.091], [10.594, 0.752, 20.579], [6.334, 4.295, 24.386], [5.365, 4.279, 20.587], [9.183, 2.554, 22.375], [5.186, 6.047, 23.962], [2.521, 0.8, 22.855], [3.934, 2.556, 22.376], [9.463, 6.079, 20.267], [7.776, 7.798, 22.856], [4.13, 2.649, 20.305], [1.405, 6.048, 22.566], [6.656, 1.921, 15.101], [8.42, 4.441, 13.902], [8.046, 7.728, 20.619], [9.498, 2.446, 20.319], [9.141, 4.306, 24.332], [3.937, 9.546, 22.37], [1.404, 2.549, 22.565], [2.792, 0.883, 20.698], [4.299, 7.007, 14.978], [2.805, 4.259, 20.688], [7.854, 4.096, 16.8], [1.495, 0.662, 18.984], [1.481, 2.099, 15.058], [10.436, 9.548, 23.962], [4.206, 6.068, 20.262], [1.086, 7.796, 24.382], [1.08, 0.8, 24.384], [5.186, 2.549, 23.962], [5.298, 0.709, 20.009], [1.084, 4.296, 24.383], [10.565, 4.242, 20.139], [3.893, 7.799, 24.325], [4.165, 9.558, 20.34], [10.435, 2.549, 23.96], [6.779, 7.637, 18.639], [2.836, 2.652, 18.704], [6.891, 0.857, 18.644], [6.66, 9.547, 22.563], [9.183, 6.05, 22.374], [8.427, 0.35, 14.81], [8.049, 4.31, 20.74], [8.01, 2.037, 12.981], [9.184, 2.775, 17.023], [0.219, 6.315, 18.516], [5.518, 3.431, 12.662], [2.38, 4.543, 16.752], [9.52, 2.539, 15.072], [2.822, 9.518, 18.899], [8.067, 2.624, 18.812], [9.168, 6.138, 16.529], [10.543, 10.392, 15.077], [5.824, 4.849, 14.9], [1.323, 9.821, 12.855], [2.3, 3.806, 15.103], [0.245, 9.535, 18.697], [3.216, 9.722, 15.14], [6.78, 3.394, 14.074], [4.08, 1.836, 17.191], [10.543, 2.084, 18.421], [3.746, 8.269, 16.251], [10.409, 4.226, 17.202], [9.553, 6.986, 14.6], [0.583, 4.542, 14.506], [5.124, 8.347, 17.472], [1.787, 0.294, 14.465], [3.986, 2.739, 15.611]]}, "run_times": ["melt and quench of 2 cells with the learned potential PET-MAD, 64 runs (171 atoms): 2,213 to 5,624 s each on 4 vCPUs (AMD EPYC, Intel Xeon).", "r²SCAN relaxation, 128 runs (171 atoms): 453 to 12,162 s each on 16 vCPUs (AMD EPYC, Intel Xeon).", "HSE06 single point, 4 runs (171 atoms): 829 to 1,451 s each on 16 vCPUs (Intel Xeon)."]}